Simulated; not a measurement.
{"formula": "SnS2", "space_group": "P-3m1", "property": "the electronic and static permittivities, Born charges and optical vibrations at Γ", "method": {"name": "the dielectric response, starting from the crystal as relaxed in revPBE+D3", "program": "our DFT code", "run_in": "revPBE+D3", "as_run": ["Our DFT code calculated the response to a field and the vibrations at Γ by perturbation theory in revPBE+D3, for the relaxed crystal. The k-mesh may be coarse for the vibrations. It wasn't refined further, since a small error in their forces would change the static permittivity by under 4%."], "by_quantity": ["birefringence: revPBE+D3, of the electrons alone, at long wavelengths; in size", "refractive index: revPBE+D3, of the electrons alone, at long wavelengths"], "in_general": "Perturbation theory gives the electronic permittivity and, except in most magnets, the Born charges. Where it can't take the ground state's functional, another stands in. Harmonic vibrations give the ions' part. Against measurements, r²SCAN's electronic permittivity was typically 5% off (HSE06's 2%), at worst 31% high or 66% low, and the top frequency 3%. Across 120 crystals, r²SCAN's static permittivity was typically 4% off below 20, and 21% above. Our DFT code gives the electrons' response and force constants. A repeat uses VASP. Our own scripts take slopes where runs give only forces or Berry phases, impose symmetry and sum rules, find the modes, and apply Gonze and Lee's formulas."}, "notes": ["Our DFT code calculated the response to a field and the vibrations at Γ by perturbation theory in revPBE+D3, for the relaxed crystal. The k-mesh may be coarse for the vibrations. It wasn't refined further, since a small error in their forces would change the static permittivity by under 4%."], "structure": {"cell": {"a": 3.655, "c": 5.62}, "sites": [["Sn", "1a", 0, 0, 0], ["S", "2d", "1/3", "2/3", 0.263]], "relaxed_in": "revPBE+D3", "starting_structure": "a measured one from the Crystallography Open Database"}, "values": {"electronic_permittivity": 8.63, "static_permittivity": 15.9, "refractive_index": 2.938, "birefringence": 0.22, "lowest_optical_vibration_at_Γ_in_cm⁻¹": 206, "highest_vibration_at_Γ_without_the_longitudinal_shift_in_cm⁻¹": 336, "highest_vibration_at_Γ_with_the_longitudinal_shift_in_cm⁻¹": 352}, "notes_on_the_results": {"notes": ["Electronic permittivity ε∞, with the ions held: 9.05 in the plane of a and b and 7.78 along c, with a mean of 8.63. Well below the gap and above the vibrations, the mean gives a refractive index of 2.938, and the birefringence is 0.220, with the lower index for a field along c.", "Born charges in e, as means over directions: Sn +4.05 (principal values +2.21, +4.97 and +4.97), S −2.02 (principal values −2.49, −2.49 and −1.10).", "Static permittivity, with the ions free and the cell held: 19.6 in the plane of a and b and 8.56 along c, with a mean of 15.9. Of the 7.31 that the ions add to the mean, 7.05 comes from the vibration at 206 cm⁻¹ (kinetic energy 65% S and 35% Sn). The polar vibrations' mean frequency, weighted by what each adds and taken over inverse squares, is 208 cm⁻¹.", "Optical vibrations at Γ, without the longitudinal shift, in cm⁻¹: 206* (×2), 219 (×2), 316, 336*. Those marked * are infrared-active. The lowest one's kinetic energy is 65% S and 35% Sn, and the highest one's 65% S and 35% Sn. With the field that a long polar wave brings, the highest frequency in any direction is 352 cm⁻¹."]}, "run_times": {"this_calculation": ["Our DFT code, revPBE+D3 DFPT Γ-point phonons, permittivity and Born charges with their ground state (3 atoms, 288 k-points, 1,120-point k-mesh for the field's response in a reduced basis): 57 s on 4 vCPUs (Intel Xeon)."]}}